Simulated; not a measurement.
{"material": "amorphous In₀.₇Ca₀.₃O₁.₃₅ on 4H-SiC", "family": "amorphous insulators on GaN and silicon carbide", "design": {"channel": "4H-SiC", "host": "In", "guest": "Ca", "share": 0.3, "nitrogen": 0}, "what": "one periodic stack of amorphous In₀.₇Ca₀.₃O₁.₃₅ and 4H-SiC(0001), with two interfaces", "formula": "Ca14In32C120H24O74Si120", "method": "Quenched from the melt with the learned potential PET-MAD, and partly relaxed in r²SCAN with the channel's inner planes held. The barriers use this stack's line-up, HSE06 edges for the channel, and dielectric-dependent PBE0 edges for the vibrating glass. The channel is two mirrored halves, whose backs are capped with hydrogen and face each other across a gap.", "check_against_measurements": {"summary": "Barriers for holes were compared with 18 photoemission values from three groups, mostly of simple oxides on GaN. A change of insulator within one group's values was 0.63 eV off, against 1.03 eV for predicting no change, but among the metal oxides alone it was hardly better than predicting no change. Barriers for electrons failed the same check (1.6 eV off, no better than no change), and oxynitrides, the interface's own dipole and the other properties are unchecked.", "properties": {"barrier for holes": {"bar": "missed, with an error in a change of 0.63 eV, where 0.5 was allowed and predicting no change gives 1.03", "least_change_taken_as_resolved": "0.65 eV"}}, "failed": {"barrier for electrons": "an error in a change of 1.63 eV, against a bar of 0.50 and 1.60 for predicting no change"}}, "known_limit": "Against 12 measured cases on GaN and SiC, ten of this method's conduction edges were within about 0.8 eV, as often high as low. MgO's was about 3 eV too low, and that of an oxide of Al and Ti 1.5 eV too high. So a change in the barrier for electrons between insulators was no better than predicting none.", "caveats": ["By our own rule, a cell is partly crystallised if its cations' strongest Bragg peak is over half a perfect crystal's. Glassy ones have 0.15 to 0.4 of it, and some lie between.", "The hybrid's gaps of these glasses can miss those of real films by about 2 eV either way. Silica's is 9.9 eV against a measured 8.9 (Afanas'ev and Stesmans, 2000), and MgO's barriers on GaN are 2.3 eV for holes and 0.1 for electrons, against a measured 1.2 and 2.8 (Supardan and colleagues, 2019)."], "quench_ps": 13.8, "partly_crystallised": false, "strongest_bragg_peak_of_the_cations": 0.341, "barriers_ev": {"electrons": null, "holes": null}, "r2scan_gap_at_one_k_point_ev": 0.071, "largest_force_left_ev_angstrom": 0.045, "structure_from_learned_potential": {"lattice_angstrom": [[9.228, 5.328, 0.0], [-9.228, 5.328, 0.0], [0.0, 0.0, 47.369]], "sites_fractional": [["Si", 0.0034, 0.4964, 0.5779], ["Si", 0.164, 0.8282, 0.5796], ["Si", 0.0002, 0.0016, 0.5787], ["Si", 0.1671, 0.329, 0.5786], ["Si", 0.3312, 0.6639, 0.5793], ["Si", 0.3322, 0.1672, 0.5796], ["Si", 0.5015, 0.5038, 0.5793], ["Si", 0.6686, 0.838, 0.5787], ["Si", 0.5015, 0.0042, 0.579], ["Si", 0.6654, 0.3369, 0.5784], ["Si", 0.8344, 0.6677, 0.5789], ["Si", 0.8343, 0.17, 0.5784], ["C", 0.1669, 0.6656, 0.565], ["C", 0.3318, 0.9988, 0.5663], ["C", 0.1669, 0.164, 0.5646], ["C", 0.3342, 0.5001, 0.5655], ["C", 0.4995, 0.8345, 0.566], ["C", 0.4986, 0.3352, 0.5655], ["C", 0.6686, 0.6699, 0.5658], ["C", 0.8339, 0.0027, 0.5652], ["C", 0.6671, 0.17, 0.5653], ["C", 0.8356, 0.5013, 0.5657], ["C", 1.0, 0.8335, 0.5656], ["C", 0.001, 0.3315, 0.5645], ["Si", 0.1669, 0.6666, 0.5255], ["Si", 0.3327, 0.9996, 0.5261], ["Si", 0.1668, 0.166, 0.5255], ["Si", 0.3335, 0.5, 0.5258], ["Si", 0.4996, 0.8334, 0.5259], ["Si", 0.4992, 0.3335, 0.5258], ["Si", 0.6669, 0.6672, 0.5257], ["Si", 0.8336, 0.0006, 0.5255], ["Si", 0.6667, 0.1673, 0.5256], ["Si", 0.8338, 0.5003, 0.5257], ["Si", 0.0001, 0.8334, 0.5258], ["Si", 0.0002, 0.3329, 0.5253], ["C", 0.1667, 0.5, 0.5122], ["C", 0.3333, 0.8333, 0.5122], ["C", 0.1667, 1.0, 0.5122], ["C", 0.3333, 0.3333, 0.5122], ["C", 0.5, 0.6667, 0.5122], ["C", 0.5, 0.1667, 0.5122], ["C", 0.6667, 0.5, 0.5122], ["C", 0.8333, 0.8333, 0.5122], ["C", 0.6667, 1.0, 0.5122], ["C", 0.8333, 0.3333, 0.5122], ["C", 0.0, 0.6667, 0.5122], ["C", 0.0, 0.1667, 0.5122], ["Si", 0.1667, 0.5, 0.4722], ["Si", 0.3333, 0.8333, 0.4722], ["Si", 0.1667, 1.0, 0.4722], ["Si", 0.3333, 0.3333, 0.4722], ["Si", 0.5, 0.6667, 0.4722], ["Si", 0.5, 0.1667, 0.4722], ["Si", 0.6667, 0.5, 0.4722], ["Si", 0.8333, 0.8333, 0.4722], ["Si", 0.6667, 1.0, 0.4722], ["Si", 0.8333, 0.3333, 0.4722], ["Si", 0.0, 0.6667, 0.4722], ["Si", 0.0, 0.1667, 0.4722], ["C", 0.1667, 0.6667, 0.4589], ["C", 0.3333, 0.0, 0.4589], ["C", 0.1667, 0.1667, 0.4589], ["C", 0.3333, 0.5, 0.4589], ["C", 0.5, 0.8333, 0.4589], ["C", 0.5, 0.3333, 0.4589], ["C", 0.6667, 0.6667, 0.4589], ["C", 0.8333, 0.0, 0.4589], ["C", 0.6667, 0.1667, 0.4589], ["C", 0.8333, 0.5, 0.4589], ["C", 0.0, 0.8333, 0.4589], ["C", 0.0, 0.3333, 0.4589], ["Si", 0.1667, 0.6667, 0.4191], ["Si", 0.3333, 0.0, 0.4191], ["Si", 0.1667, 0.1667, 0.4191], ["Si", 0.3333, 0.5, 0.4191], ["Si", 0.5, 0.8333, 0.4191], ["Si", 0.5, 0.3333, 0.4191], ["Si", 0.6667, 0.6667, 0.4191], ["Si", 0.8333, 0.0, 0.4191], ["Si", 0.6667, 0.1667, 0.4191], ["Si", 0.8333, 0.5, 0.4191], ["Si", 0.0, 0.8333, 0.4191], ["Si", 0.0, 0.3333, 0.4191], ["C", 1.0, 0.5, 0.4059], ["C", 0.1667, 0.8333, 0.4059], ["C", 0.0, 0.0, 0.4059], ["C", 0.1667, 0.3333, 0.4059], ["C", 0.3333, 0.6667, 0.4059], ["C", 0.3333, 0.1667, 0.4059], ["C", 0.5, 0.5, 0.4059], ["C", 0.6667, 0.8333, 0.4059], ["C", 0.5, 1.0, 0.4059], ["C", 0.6667, 0.3333, 0.4059], ["C", 0.8333, 0.6667, 0.4059], ["C", 0.8333, 0.1667, 0.4059], ["Si", 1.0, 0.5, 0.3659], ["Si", 0.1667, 0.8333, 0.3659], ["Si", 0.0, 0.0, 0.3659], ["Si", 0.1667, 0.3333, 0.3659], ["Si", 0.3333, 0.6667, 0.3659], ["Si", 0.3333, 0.1667, 0.3659], ["Si", 0.5, 0.5, 0.3659], ["Si", 0.6667, 0.8333, 0.3659], ["Si", 0.5, 1.0, 0.3659], ["Si", 0.6667, 0.3333, 0.3659], ["Si", 0.8333, 0.6667, 0.3659], ["Si", 0.8333, 0.1667, 0.3659], ["C", 0.1667, 0.6667, 0.3526], ["C", 0.3333, 0.0, 0.3526], ["C", 0.1667, 0.1667, 0.3526], ["C", 0.3333, 0.5, 0.3526], ["C", 0.5, 0.8333, 0.3526], ["C", 0.5, 0.3333, 0.3526], ["C", 0.6667, 0.6667, 0.3526], ["C", 0.8333, 0.0, 0.3526], ["C", 0.6667, 0.1667, 0.3526], ["C", 0.8333, 0.5, 0.3526], ["C", 0.0, 0.8333, 0.3526], ["C", 0.0, 0.3333, 0.3526], ["H", 0.1667, 0.6667, 0.33], ["H", 0.3333, 0.0, 0.33], ["H", 0.1667, 0.1667, 0.33], ["H", 0.3333, 0.5, 0.33], ["H", 0.5, 0.8333, 0.33], ["H", 0.5, 0.3333, 0.33], ["H", 0.6667, 0.6667, 0.33], ["H", 0.8333, 0.0, 0.33], ["H", 0.6667, 0.1667, 0.33], ["H", 0.8333, 0.5, 0.33], ["H", 0.0, 0.8333, 0.33], ["H", 0.0, 0.3333, 0.33], ["Si", 0.9992, 0.4996, 0.0003], ["Si", 0.1656, 0.8298, 0.998], ["Si", 0.0017, 0.998, 0.0001], ["Si", 0.1693, 0.3363, 0.0003], ["Si", 0.3331, 0.6677, 0.9988], ["Si", 0.3309, 0.1608, 0.0002], ["Si", 0.5005, 0.5007, 0.9985], ["Si", 0.6691, 0.8346, 0.9989], ["Si", 0.5007, 0.9982, 0.9991], ["Si", 0.6648, 0.3301, 0.9987], ["Si", 0.8328, 0.6628, 0.9989], ["Si", 0.8387, 0.1668, 0.9993], ["C", 0.1668, 0.6666, 0.0131], ["C", 0.3327, 0.9964, 0.0129], ["C", 0.1675, 0.1669, 0.0131], ["C", 0.3357, 0.5017, 0.0129], ["C", 0.5012, 0.8331, 0.0127], ["C", 0.498, 0.3316, 0.0122], ["C", 0.6666, 0.6655, 0.0125], ["C", 0.8354, 0.9996, 0.0133], ["C", 0.6686, 0.1653, 0.0123], ["C", 0.8305, 0.4967, 0.0133], ["C", 0.0003, 0.8307, 0.0126], ["C", 0.0018, 0.3335, 0.0136], ["Si", 0.1669, 0.6671, 0.0527], ["Si", 0.333, 0.9989, 0.0527], ["Si", 0.1667, 0.1668, 0.053], ["Si", 0.334, 0.5006, 0.0527], ["Si", 0.5002, 0.8333, 0.0526], ["Si", 0.4998, 0.3334, 0.0525], ["Si", 0.6665, 0.6664, 0.0525], ["Si", 0.8335, 0.9998, 0.0529], ["Si", 0.6672, 0.1665, 0.0525], ["Si", 0.8325, 0.4994, 0.0528], ["Si", 0.0001, 0.8325, 0.0526], ["Si", 0.0002, 0.3333, 0.053], ["C", 0.1667, 0.5, 0.0663], ["C", 0.3333, 0.8333, 0.0663], ["C", 0.1667, 1.0, 0.0663], ["C", 0.3333, 0.3333, 0.0663], ["C", 0.5, 0.6667, 0.0663], ["C", 0.5, 0.1667, 0.0663], ["C", 0.6667, 0.5, 0.0663], ["C", 0.8333, 0.8333, 0.0663], ["C", 0.6667, 1.0, 0.0663], ["C", 0.8333, 0.3333, 0.0663], ["C", 0.0, 0.6667, 0.0663], ["C", 0.0, 0.1667, 0.0663], ["Si", 0.1667, 0.5, 0.1063], ["Si", 0.3333, 0.8333, 0.1063], ["Si", 0.1667, 1.0, 0.1063], ["Si", 0.3333, 0.3333, 0.1063], ["Si", 0.5, 0.6667, 0.1063], ["Si", 0.5, 0.1667, 0.1063], ["Si", 0.6667, 0.5, 0.1063], ["Si", 0.8333, 0.8333, 0.1063], ["Si", 0.6667, 1.0, 0.1063], ["Si", 0.8333, 0.3333, 0.1063], ["Si", 0.0, 0.6667, 0.1063], ["Si", 0.0, 0.1667, 0.1063], ["C", 0.1667, 0.6667, 0.1196], ["C", 0.3333, 0.0, 0.1196], ["C", 0.1667, 0.1667, 0.1196], ["C", 0.3333, 0.5, 0.1196], ["C", 0.5, 0.8333, 0.1196], ["C", 0.5, 0.3333, 0.1196], ["C", 0.6667, 0.6667, 0.1196], ["C", 0.8333, 0.0, 0.1196], ["C", 0.6667, 0.1667, 0.1196], ["C", 0.8333, 0.5, 0.1196], ["C", 0.0, 0.8333, 0.1196], ["C", 0.0, 0.3333, 0.1196], ["Si", 0.1667, 0.6667, 0.1595], ["Si", 0.3333, 0.0, 0.1595], ["Si", 0.1667, 0.1667, 0.1595], ["Si", 0.3333, 0.5, 0.1595], ["Si", 0.5, 0.8333, 0.1595], ["Si", 0.5, 0.3333, 0.1595], ["Si", 0.6667, 0.6667, 0.1595], ["Si", 0.8333, 0.0, 0.1595], ["Si", 0.6667, 0.1667, 0.1595], ["Si", 0.8333, 0.5, 0.1595], ["Si", 0.0, 0.8333, 0.1595], ["Si", 0.0, 0.3333, 0.1595], ["C", 1.0, 0.5, 0.1726], ["C", 0.1667, 0.8333, 0.1726], ["C", 0.0, 0.0, 0.1726], ["C", 0.1667, 0.3333, 0.1726], ["C", 0.3333, 0.6667, 0.1726], ["C", 0.3333, 0.1667, 0.1726], ["C", 0.5, 0.5, 0.1726], ["C", 0.6667, 0.8333, 0.1726], ["C", 0.5, 1.0, 0.1726], ["C", 0.6667, 0.3333, 0.1726], ["C", 0.8333, 0.6667, 0.1726], ["C", 0.8333, 0.1667, 0.1726], ["Si", 1.0, 0.5, 0.2126], ["Si", 0.1667, 0.8333, 0.2126], ["Si", 0.0, 0.0, 0.2126], ["Si", 0.1667, 0.3333, 0.2126], ["Si", 0.3333, 0.6667, 0.2126], ["Si", 0.3333, 0.1667, 0.2126], ["Si", 0.5, 0.5, 0.2126], ["Si", 0.6667, 0.8333, 0.2126], ["Si", 0.5, 1.0, 0.2126], ["Si", 0.6667, 0.3333, 0.2126], ["Si", 0.8333, 0.6667, 0.2126], ["Si", 0.8333, 0.1667, 0.2126], ["C", 0.1667, 0.6667, 0.2259], ["C", 0.3333, 0.0, 0.2259], ["C", 0.1667, 0.1667, 0.2259], ["C", 0.3333, 0.5, 0.2259], ["C", 0.5, 0.8333, 0.2259], ["C", 0.5, 0.3333, 0.2259], ["C", 0.6667, 0.6667, 0.2259], ["C", 0.8333, 0.0, 0.2259], ["C", 0.6667, 0.1667, 0.2259], ["C", 0.8333, 0.5, 0.2259], ["C", 0.0, 0.8333, 0.2259], ["C", 0.0, 0.3333, 0.2259], ["H", 0.1667, 0.6667, 0.2485], ["H", 0.3333, 0.0, 0.2485], ["H", 0.1667, 0.1667, 0.2485], ["H", 0.3333, 0.5, 0.2485], ["H", 0.5, 0.8333, 0.2485], ["H", 0.5, 0.3333, 0.2485], ["H", 0.6667, 0.6667, 0.2485], ["H", 0.8333, 0.0, 0.2485], ["H", 0.6667, 0.1667, 0.2485], ["H", 0.8333, 0.5, 0.2485], ["H", 0.0, 0.8333, 0.2485], ["H", 0.0, 0.3333, 0.2485], ["O", 0.8564, 0.7035, 0.7276], ["In", 0.2477, 0.1203, 0.7582], ["O", 0.2535, 0.0534, 0.6869], ["In", 0.8547, 0.8826, 0.7097], ["O", 0.0058, 0.761, 0.813], ["O", 0.227, 0.5328, 0.7852], ["In", 0.4687, 0.5597, 0.6945], ["In", 0.4367, 0.32, 0.9395], ["O", 0.7716, 0.0202, 0.7237], ["In", 0.4739, 0.345, 0.6407], ["In", 0.4725, 0.8378, 0.6371], ["O", 0.6754, 0.8377, 0.9647], ["Ca", 0.8305, 0.4846, 0.9387], ["Ca", 0.9394, 0.1256, 0.7598], ["O", 0.3301, 0.6655, 0.9647], ["O", 0.0222, 0.2185, 0.6719], ["O", 0.2862, 0.9458, 0.8936], ["Ca", 0.6814, 0.1274, 0.9333], ["In", 0.9118, 0.5373, 0.816], ["In", 0.7189, 0.9191, 0.8836], ["O", 0.3323, 0.1677, 0.6141], ["O", 0.6432, 0.5353, 0.6719], ["O", 0.9137, 0.0359, 0.9092], ["Ca", 0.5022, 0.6987, 0.9346], ["O", 0.9835, 0.4149, 0.8349], ["In", 0.3088, 0.4093, 0.8772], ["O", 0.0992, 0.2622, 0.8611], ["O", 0.5172, 0.8635, 0.7874], ["O", 0.9107, 0.1288, 0.8082], ["In", 0.3327, 0.9796, 0.9389], ["O", 0.2999, 0.534, 0.7235], ["In", 0.4401, 0.9812, 0.7663], ["O", 0.3474, 0.477, 0.8321], ["Ca", 0.157, 0.9831, 0.6416], ["O", 0.8323, 0.6568, 0.9648], ["O", 0.6722, 0.8482, 0.6135], ["O", 0.8644, 0.4184, 0.6661], ["O", 0.023, 0.7226, 0.6752], ["O", 0.0125, 0.486, 0.6122], ["O", 0.5459, 0.8009, 0.8484], ["O", 0.8901, 0.8833, 0.7757], ["O", 0.3712, 0.8323, 0.6756], ["O", 0.0647, 0.0515, 0.7295], ["O", 0.6894, 0.3601, 0.7233], ["O", 0.4754, 0.3583, 0.866], ["In", 0.2305, 0.913, 0.8252], ["In", 0.1115, 0.5351, 0.7478], ["Ca", 0.6519, 0.7643, 0.7639], ["O", 0.9966, 0.3264, 0.7373], ["In", 0.1147, 0.3302, 0.8171], ["O", 0.1746, 0.3445, 0.9654], ["In", 0.931, 0.2992, 0.8735], ["O", 0.9962, 0.5008, 0.9664], ["Ca", 0.1736, 0.4454, 0.6448], ["O", 0.3219, 0.145, 0.9652], ["O", 0.5006, 0.9999, 0.9645], ["O", 0.5166, 0.2012, 0.9172], ["O", 0.456, 0.0815, 0.8347], ["O", 0.8699, 0.8815, 0.6657], ["O", 0.3263, 0.6594, 0.6137], ["O", 0.6899, 0.4436, 0.8127], ["Ca", 0.1538, 0.5087, 0.9367], ["In", 0.3729, 0.7944, 0.8791], ["O", 0.3333, 0.3777, 0.6693], ["O", 0.9956, 0.0001, 0.613], ["In", 0.8157, 0.5452, 0.696], ["O", 0.5389, 0.9046, 0.908], ["O", 0.2478, 0.2609, 0.9127], ["O", 0.8343, 0.6648, 0.6141], ["O", 0.8525, 0.1684, 0.9648], ["Ca", 0.4394, 0.3014, 0.8179], ["O", 0.9304, 0.3711, 0.9126], ["In", 0.6954, 0.2189, 0.641], ["O", 0.6585, 0.3445, 0.6128], ["In", 0.481, 0.2004, 0.7067], ["O", 0.2103, 0.2581, 0.7831], ["O", 0.9147, 0.534, 0.7706], ["O", 0.4987, 0.5028, 0.963], ["In", 0.9981, 0.7642, 0.7641], ["O", 0.61, 0.7417, 0.7181], ["O", 0.166, 0.3167, 0.6118], ["Ca", 0.6577, 0.0404, 0.8259], ["O", 0.55, 0.5255, 0.7718], ["O", 0.459, 0.0015, 0.723], ["O", 0.1526, 0.7394, 0.737], ["O", 0.672, 0.7105, 0.9012], ["O", 0.0081, 0.9994, 0.9656], ["In", 0.0313, 0.1721, 0.9418], ["O", 0.5172, 0.5177, 0.6139], ["In", 0.2179, 0.8462, 0.6989], ["In", 0.8816, 0.0566, 0.6427], ["In", 0.9528, 0.9531, 0.8175], ["O", 0.5132, 0.0163, 0.6136], ["O", 0.1668, 0.8301, 0.9633], ["In", 0.9747, 0.6152, 0.6375], ["O", 0.3096, 0.5871, 0.8971], ["In", 0.6725, 0.4167, 0.7662], ["O", 0.535, 0.724, 0.6636], ["O", 0.7295, 0.1184, 0.8693], ["O", 0.831, 0.1739, 0.6131], ["O", 0.6958, 0.0512, 0.6651], ["O", 0.4802, 0.1977, 0.7721], ["In", 0.4621, 0.1542, 0.8758], ["O", 0.654, 0.3237, 0.9642], ["O", 0.8523, 0.8724, 0.8554], ["O", 0.5341, 0.2226, 0.6651], ["O", 0.3568, 0.2865, 0.7268], ["O", 0.2566, 0.7458, 0.8405], ["O", 0.1685, 0.0634, 0.8338], ["Ca", 0.839, 0.8252, 0.9382], ["In", 0.3788, 0.6784, 0.8169], ["In", 0.179, 0.2059, 0.6961], ["O", 0.228, 0.9364, 0.7785], ["Ca", 0.0903, 0.0559, 0.8795], ["O", 0.1492, 0.8114, 0.614], ["In", 0.57, 0.9023, 0.6991], ["Ca", 0.6479, 0.6308, 0.8575], ["In", 0.6953, 0.7019, 0.6415], ["In", 0.3403, 0.4455, 0.7584], ["Ca", 0.856, 0.2437, 0.7003]]}, "structure_after_r2scan": {"lattice_angstrom": [[9.228, 5.328, 0.0], [-9.228, 5.328, 0.0], [0.0, 0.0, 47.369]], "sites_fractional": [["Si", 0.0032, 0.4964, 0.5778], ["Si", 0.1645, 0.8289, 0.5793], ["Si", 0.0004, 0.0015, 0.5785], ["Si", 0.1669, 0.3285, 0.5785], ["Si", 0.3301, 0.6628, 0.5789], ["Si", 0.3324, 0.1677, 0.5791], ["Si", 0.5015, 0.5047, 0.579], ["Si", 0.6687, 0.8385, 0.5785], ["Si", 0.5014, 0.0046, 0.579], ["Si", 0.6655, 0.3377, 0.5783], ["Si", 0.8348, 0.6681, 0.5786], ["Si", 0.8347, 0.1705, 0.5782], ["C", 0.1666, 0.6657, 0.5651], ["C", 0.3322, 0.9993, 0.5665], ["C", 0.1669, 0.1641, 0.5647], ["C", 0.3337, 0.4996, 0.5655], ["C", 0.499, 0.8343, 0.5664], ["C", 0.4988, 0.336, 0.5656], ["C", 0.6688, 0.6705, 0.5659], ["C", 0.8341, 0.003, 0.5654], ["C", 0.6672, 0.1705, 0.5656], ["C", 0.8356, 0.5015, 0.5658], ["C", 0.0004, 0.8337, 0.5657], ["C", 0.0013, 0.3319, 0.5646], ["Si", 0.1667, 0.6665, 0.5254], ["Si", 0.3326, 0.9996, 0.5259], ["Si", 0.1668, 0.166, 0.5253], ["Si", 0.3333, 0.4997, 0.5256], ["Si", 0.4995, 0.8333, 0.5258], ["Si", 0.4991, 0.3337, 0.5256], ["Si", 0.6671, 0.6674, 0.5256], ["Si", 0.8337, 0.0007, 0.5254], ["Si", 0.6667, 0.1674, 0.5255], ["Si", 0.8339, 0.5004, 0.5256], ["Si", 0.0003, 0.8334, 0.5256], ["Si", 0.0003, 0.3329, 0.5252], ["C", 0.1667, 0.5, 0.5122], ["C", 0.3333, 0.8333, 0.5122], ["C", 0.1667, 1.0, 0.5122], ["C", 0.3333, 0.3333, 0.5122], ["C", 0.5, 0.6667, 0.5122], ["C", 0.5, 0.1667, 0.5122], ["C", 0.6667, 0.5, 0.5122], ["C", 0.8333, 0.8333, 0.5122], ["C", 0.6667, 1.0, 0.5122], ["C", 0.8333, 0.3333, 0.5122], ["C", 0.0, 0.6667, 0.5122], ["C", 0.0, 0.1667, 0.5122], ["Si", 0.1667, 0.5, 0.4722], ["Si", 0.3333, 0.8333, 0.4722], ["Si", 0.1667, 1.0, 0.4722], ["Si", 0.3333, 0.3333, 0.4722], ["Si", 0.5, 0.6667, 0.4722], ["Si", 0.5, 0.1667, 0.4722], ["Si", 0.6667, 0.5, 0.4722], ["Si", 0.8333, 0.8333, 0.4722], ["Si", 0.6667, 1.0, 0.4722], ["Si", 0.8333, 0.3333, 0.4722], ["Si", 0.0, 0.6667, 0.4722], ["Si", 0.0, 0.1667, 0.4722], ["C", 0.1667, 0.6667, 0.4589], ["C", 0.3333, 0.0, 0.4589], ["C", 0.1667, 0.1667, 0.4589], ["C", 0.3333, 0.5, 0.4589], ["C", 0.5, 0.8333, 0.4589], ["C", 0.5, 0.3333, 0.4589], ["C", 0.6667, 0.6667, 0.4589], ["C", 0.8333, 0.0, 0.4589], ["C", 0.6667, 0.1667, 0.4589], ["C", 0.8333, 0.5, 0.4589], ["C", 0.0, 0.8333, 0.4589], ["C", 0.0, 0.3333, 0.4589], ["Si", 0.1667, 0.6667, 0.4191], ["Si", 0.3333, 0.0, 0.4191], ["Si", 0.1667, 0.1667, 0.4191], ["Si", 0.3333, 0.5, 0.4191], ["Si", 0.5, 0.8333, 0.4191], ["Si", 0.5, 0.3333, 0.4191], ["Si", 0.6667, 0.6667, 0.4191], ["Si", 0.8333, 0.0, 0.4191], ["Si", 0.6667, 0.1667, 0.4191], ["Si", 0.8333, 0.5, 0.4191], ["Si", 0.0, 0.8333, 0.4191], ["Si", 0.0, 0.3333, 0.4191], ["C", 1.0, 0.5, 0.4059], ["C", 0.1667, 0.8333, 0.4059], ["C", 0.0, 0.0, 0.4059], ["C", 0.1667, 0.3333, 0.4059], ["C", 0.3333, 0.6667, 0.4059], ["C", 0.3333, 0.1667, 0.4059], ["C", 0.5, 0.5, 0.4059], ["C", 0.6667, 0.8333, 0.4059], ["C", 0.5, 1.0, 0.4059], ["C", 0.6667, 0.3333, 0.4059], ["C", 0.8333, 0.6667, 0.4059], ["C", 0.8333, 0.1667, 0.4059], ["Si", 1.0, 0.5, 0.3659], ["Si", 0.1667, 0.8333, 0.3659], ["Si", 0.0, 0.0, 0.3659], ["Si", 0.1667, 0.3333, 0.3659], ["Si", 0.3333, 0.6667, 0.3659], ["Si", 0.3333, 0.1667, 0.3659], ["Si", 0.5, 0.5, 0.3659], ["Si", 0.6667, 0.8333, 0.3659], ["Si", 0.5, 1.0, 0.3659], ["Si", 0.6667, 0.3333, 0.3659], ["Si", 0.8333, 0.6667, 0.3659], ["Si", 0.8333, 0.1667, 0.3659], ["C", 0.1667, 0.6667, 0.3526], ["C", 0.3333, 0.0, 0.3526], ["C", 0.1667, 0.1667, 0.3526], ["C", 0.3333, 0.5, 0.3526], ["C", 0.5, 0.8333, 0.3526], ["C", 0.5, 0.3333, 0.3526], ["C", 0.6667, 0.6667, 0.3526], ["C", 0.8333, 0.0, 0.3526], ["C", 0.6667, 0.1667, 0.3526], ["C", 0.8333, 0.5, 0.3526], ["C", 0.0, 0.8333, 0.3526], ["C", 0.0, 0.3333, 0.3526], ["H", 0.1667, 0.6667, 0.33], ["H", 0.3333, 0.0, 0.33], ["H", 0.1667, 0.1667, 0.33], ["H", 0.3333, 0.5, 0.33], ["H", 0.5, 0.8333, 0.33], ["H", 0.5, 0.3333, 0.33], ["H", 0.6667, 0.6667, 0.33], ["H", 0.8333, 0.0, 0.33], ["H", 0.6667, 0.1667, 0.33], ["H", 0.8333, 0.5, 0.33], ["H", 0.0, 0.8333, 0.33], ["H", 0.0, 0.3333, 0.33], ["Si", 0.9984, 0.4996, 0.0007], ["Si", 0.1644, 0.8296, 0.9984], ["Si", 0.0003, 0.998, 0.0003], ["Si", 0.168, 0.3359, 0.0006], ["Si", 0.3314, 0.6673, 0.9992], ["Si", 0.3296, 0.1609, 0.0006], ["Si", 0.4996, 0.5008, 0.9987], ["Si", 0.6677, 0.8345, 0.9994], ["Si", 0.4992, 0.998, 0.9997], ["Si", 0.6643, 0.3301, 0.999], ["Si", 0.8319, 0.6639, 0.9993], ["Si", 0.8365, 0.1667, 0.9999], ["C", 0.1655, 0.6661, 0.0133], ["C", 0.3314, 0.9964, 0.013], ["C", 0.1661, 0.1666, 0.0132], ["C", 0.3345, 0.5012, 0.0129], ["C", 0.4997, 0.8325, 0.0128], ["C", 0.4973, 0.3316, 0.0121], ["C", 0.6655, 0.6655, 0.0126], ["C", 0.8342, 0.9993, 0.0134], ["C", 0.667, 0.1649, 0.0125], ["C", 0.8298, 0.497, 0.0133], ["C", 0.9992, 0.8309, 0.0127], ["C", 0.0006, 0.3332, 0.0136], ["Si", 0.1668, 0.6672, 0.0529], ["Si", 0.3329, 0.9989, 0.0529], ["Si", 0.1665, 0.1668, 0.0531], ["Si", 0.3339, 0.5006, 0.0528], ["Si", 0.5001, 0.8333, 0.0527], ["Si", 0.4998, 0.3336, 0.0526], ["Si", 0.6663, 0.6664, 0.0526], ["Si", 0.8335, 0.9999, 0.053], ["Si", 0.6671, 0.1665, 0.0527], ["Si", 0.8326, 0.4995, 0.0529], ["Si", 0.0, 0.8327, 0.0527], ["Si", 0.0002, 0.3334, 0.0532], ["C", 0.1667, 0.5, 0.0663], ["C", 0.3333, 0.8333, 0.0663], ["C", 0.1667, 1.0, 0.0663], ["C", 0.3333, 0.3333, 0.0663], ["C", 0.5, 0.6667, 0.0663], ["C", 0.5, 0.1667, 0.0663], ["C", 0.6667, 0.5, 0.0663], ["C", 0.8333, 0.8333, 0.0663], ["C", 0.6667, 1.0, 0.0663], ["C", 0.8333, 0.3333, 0.0663], ["C", 0.0, 0.6667, 0.0663], ["C", 0.0, 0.1667, 0.0663], ["Si", 0.1667, 0.5, 0.1063], ["Si", 0.3333, 0.8333, 0.1063], ["Si", 0.1667, 1.0, 0.1063], ["Si", 0.3333, 0.3333, 0.1063], ["Si", 0.5, 0.6667, 0.1063], ["Si", 0.5, 0.1667, 0.1063], ["Si", 0.6667, 0.5, 0.1063], ["Si", 0.8333, 0.8333, 0.1063], ["Si", 0.6667, 1.0, 0.1063], ["Si", 0.8333, 0.3333, 0.1063], ["Si", 0.0, 0.6667, 0.1063], ["Si", 0.0, 0.1667, 0.1063], ["C", 0.1667, 0.6667, 0.1196], ["C", 0.3333, 0.0, 0.1196], ["C", 0.1667, 0.1667, 0.1196], ["C", 0.3333, 0.5, 0.1196], ["C", 0.5, 0.8333, 0.1196], ["C", 0.5, 0.3333, 0.1196], ["C", 0.6667, 0.6667, 0.1196], ["C", 0.8333, 0.0, 0.1196], ["C", 0.6667, 0.1667, 0.1196], ["C", 0.8333, 0.5, 0.1196], ["C", 0.0, 0.8333, 0.1196], ["C", 0.0, 0.3333, 0.1196], ["Si", 0.1667, 0.6667, 0.1595], ["Si", 0.3333, 0.0, 0.1595], ["Si", 0.1667, 0.1667, 0.1595], ["Si", 0.3333, 0.5, 0.1595], ["Si", 0.5, 0.8333, 0.1595], ["Si", 0.5, 0.3333, 0.1595], ["Si", 0.6667, 0.6667, 0.1595], ["Si", 0.8333, 0.0, 0.1595], ["Si", 0.6667, 0.1667, 0.1595], ["Si", 0.8333, 0.5, 0.1595], ["Si", 0.0, 0.8333, 0.1595], ["Si", 0.0, 0.3333, 0.1595], ["C", 1.0, 0.5, 0.1726], ["C", 0.1667, 0.8333, 0.1726], ["C", 0.0, 0.0, 0.1726], ["C", 0.1667, 0.3333, 0.1726], ["C", 0.3333, 0.6667, 0.1726], ["C", 0.3333, 0.1667, 0.1726], ["C", 0.5, 0.5, 0.1726], ["C", 0.6667, 0.8333, 0.1726], ["C", 0.5, 1.0, 0.1726], ["C", 0.6667, 0.3333, 0.1726], ["C", 0.8333, 0.6667, 0.1726], ["C", 0.8333, 0.1667, 0.1726], ["Si", 1.0, 0.5, 0.2126], ["Si", 0.1667, 0.8333, 0.2126], ["Si", 0.0, 0.0, 0.2126], ["Si", 0.1667, 0.3333, 0.2126], ["Si", 0.3333, 0.6667, 0.2126], ["Si", 0.3333, 0.1667, 0.2126], ["Si", 0.5, 0.5, 0.2126], ["Si", 0.6667, 0.8333, 0.2126], ["Si", 0.5, 1.0, 0.2126], ["Si", 0.6667, 0.3333, 0.2126], ["Si", 0.8333, 0.6667, 0.2126], ["Si", 0.8333, 0.1667, 0.2126], ["C", 0.1667, 0.6667, 0.2259], ["C", 0.3333, 0.0, 0.2259], ["C", 0.1667, 0.1667, 0.2259], ["C", 0.3333, 0.5, 0.2259], ["C", 0.5, 0.8333, 0.2259], ["C", 0.5, 0.3333, 0.2259], ["C", 0.6667, 0.6667, 0.2259], ["C", 0.8333, 0.0, 0.2259], ["C", 0.6667, 0.1667, 0.2259], ["C", 0.8333, 0.5, 0.2259], ["C", 0.0, 0.8333, 0.2259], ["C", 0.0, 0.3333, 0.2259], ["H", 0.1667, 0.6667, 0.2485], ["H", 0.3333, 0.0, 0.2485], ["H", 0.1667, 0.1667, 0.2485], ["H", 0.3333, 0.5, 0.2485], ["H", 0.5, 0.8333, 0.2485], ["H", 0.5, 0.3333, 0.2485], ["H", 0.6667, 0.6667, 0.2485], ["H", 0.8333, 0.0, 0.2485], ["H", 0.6667, 0.1667, 0.2485], ["H", 0.8333, 0.5, 0.2485], ["H", 0.0, 0.8333, 0.2485], ["H", 0.0, 0.3333, 0.2485], ["O", 0.8703, 0.7099, 0.7266], ["In", 0.2445, 0.1208, 0.7579], ["O", 0.2523, 0.0543, 0.6877], ["In", 0.854, 0.8826, 0.7093], ["O", 0.9834, 0.7486, 0.8142], ["O", 0.2208, 0.5293, 0.7855], ["In", 0.4709, 0.5619, 0.694], ["In", 0.4246, 0.3203, 0.9399], ["O", 0.7721, 0.0209, 0.7234], ["In", 0.4739, 0.3459, 0.6396], ["In", 0.47, 0.8327, 0.6357], ["O", 0.6736, 0.8382, 0.9652], ["Ca", 0.8311, 0.4895, 0.9397], ["Ca", 0.9341, 0.1273, 0.7591], ["O", 0.3264, 0.6649, 0.9651], ["O", 0.0228, 0.2166, 0.6718], ["O", 0.278, 0.9429, 0.8947], ["Ca", 0.6761, 0.1377, 0.9351], ["In", 0.9035, 0.5263, 0.8138], ["In", 0.7109, 0.9289, 0.8839], ["O", 0.3329, 0.1679, 0.6139], ["O", 0.6446, 0.5397, 0.6723], ["O", 0.9044, 0.0401, 0.9095], ["Ca", 0.4994, 0.7047, 0.9355], ["O", 0.9871, 0.4224, 0.8353], ["In", 0.3, 0.4087, 0.8774], ["O", 0.091, 0.2625, 0.8611], ["O", 0.4963, 0.8552, 0.7873], ["O", 0.907, 0.1358, 0.8072], ["In", 0.3292, 0.979, 0.9399], ["O", 0.3091, 0.546, 0.725], ["In", 0.3959, 0.9403, 0.7621], ["O", 0.3424, 0.4827, 0.8332], ["Ca", 0.1624, 0.989, 0.6404], ["O", 0.8304, 0.6597, 0.965], ["O", 0.6723, 0.8502, 0.6138], ["O", 0.8646, 0.4187, 0.6663], ["O", 0.026, 0.7173, 0.6758], ["O", 0.0118, 0.485, 0.6124], ["O", 0.5349, 0.8065, 0.8485], ["O", 0.8763, 0.8803, 0.7762], ["O", 0.3705, 0.8291, 0.6745], ["O", 0.0635, 0.0552, 0.7301], ["O", 0.6855, 0.3612, 0.7228], ["O", 0.4661, 0.357, 0.8654], ["In", 0.2109, 0.9059, 0.8261], ["In", 0.1156, 0.5407, 0.7471], ["Ca", 0.6393, 0.7624, 0.7643], ["O", 0.0008, 0.3315, 0.7364], ["In", 0.1117, 0.332, 0.8171], ["O", 0.1736, 0.344, 0.9654], ["In", 0.9234, 0.3019, 0.8731], ["O", 0.9947, 0.4992, 0.9667], ["Ca", 0.1704, 0.4462, 0.6432], ["O", 0.3191, 0.1448, 0.9655], ["O", 0.4981, 0.9991, 0.9649], ["O", 0.5061, 0.203, 0.9178], ["O", 0.4366, 0.0776, 0.836], ["O", 0.8698, 0.882, 0.6657], ["O", 0.3231, 0.6541, 0.6136], ["O", 0.6818, 0.3931, 0.8091], ["Ca", 0.1517, 0.5091, 0.9374], ["In", 0.365, 0.7958, 0.8797], ["O", 0.3341, 0.3804, 0.6695], ["O", 0.9963, 0.9978, 0.6131], ["In", 0.8166, 0.545, 0.6951], ["O", 0.5322, 0.9113, 0.9083], ["O", 0.2393, 0.2608, 0.9126], ["O", 0.835, 0.6659, 0.6142], ["O", 0.8474, 0.1691, 0.9653], ["Ca", 0.4312, 0.2918, 0.8176], ["O", 0.9244, 0.3736, 0.9123], ["In", 0.6899, 0.2143, 0.6397], ["O", 0.658, 0.3467, 0.6129], ["In", 0.4787, 0.1992, 0.706], ["O", 0.2175, 0.2611, 0.7847], ["O", 0.9208, 0.5389, 0.7691], ["O", 0.4979, 0.5046, 0.9631], ["In", 0.9891, 0.7643, 0.765], ["O", 0.613, 0.7416, 0.7184], ["O", 0.165, 0.3129, 0.6119], ["Ca", 0.6381, 0.0489, 0.8245], ["O", 0.5499, 0.5212, 0.7733], ["O", 0.4624, 0.0014, 0.721], ["O", 0.1847, 0.7595, 0.739], ["O", 0.666, 0.7189, 0.9015], ["O", 0.0045, 0.999, 0.9656], ["In", 0.0222, 0.1715, 0.9428], ["O", 0.5171, 0.5209, 0.614], ["In", 0.2204, 0.8465, 0.6976], ["In", 0.8824, 0.0564, 0.6416], ["In", 0.9384, 0.9553, 0.8175], ["O", 0.5134, 0.0167, 0.614], ["O", 0.1636, 0.8279, 0.9637], ["In", 0.978, 0.6195, 0.6366], ["O", 0.3085, 0.5896, 0.8976], ["In", 0.6577, 0.3978, 0.765], ["O", 0.541, 0.7305, 0.6641], ["O", 0.7207, 0.1236, 0.8677], ["O", 0.8317, 0.1751, 0.6132], ["O", 0.7015, 0.0581, 0.6656], ["O", 0.4635, 0.1745, 0.7697], ["In", 0.4501, 0.1527, 0.8768], ["O", 0.656, 0.3231, 0.9644], ["O", 0.8387, 0.8768, 0.8554], ["O", 0.5337, 0.2253, 0.6648], ["O", 0.3562, 0.2911, 0.7269], ["O", 0.2441, 0.7448, 0.8416], ["O", 0.1512, 0.0571, 0.8347], ["Ca", 0.8344, 0.8263, 0.9385], ["In", 0.3662, 0.6797, 0.8174], ["In", 0.1791, 0.2072, 0.6959], ["O", 0.2048, 0.9317, 0.7802], ["Ca", 0.0771, 0.0561, 0.8798], ["O", 0.1522, 0.8136, 0.6142], ["In", 0.5727, 0.9028, 0.6976], ["Ca", 0.6303, 0.6423, 0.8585], ["In", 0.6956, 0.7021, 0.6406], ["In", 0.3405, 0.4454, 0.7589], ["Ca", 0.8584, 0.2448, 0.6989]]}, "definitions": "The barrier for holes is the channel's valence edge less the insulator's, and that for electrons is the insulator's conduction edge less the channel's. By our own rule, the glass's valence edge passes over one filled level for every 20 anions, which in oxides usually puts it 0.2 to 0.7 eV under the highest, and with nitrogen can put it further. Its conduction edge passes over up to as many empty levels that are spread over fewer than ten atoms.", "notes_on_the_results": {"why_null": "Most of this design's stacks have no gap, so charge can cross their interfaces and pin the line-up. The mean barriers are left null, as are those of each stack with no gap."}, "run_times": ["r²SCAN and HSE06 on the channel's crystal (8 atoms): 8 s on 16 vCPUs (Intel Xeon).", "melt, quench and vibrations of the glass with PET-MAD, 6 runs (115 atoms): 1,705 to 2,673 s each on 4 vCPUs (AMD EPYC).", "r²SCAN relaxation of the glass in the DFT code, 6 runs (115 atoms): 156 to 568 s each on 16 vCPUs (Intel Xeon).", "levels of the glass in the DFT code, once with HSE06 and twice with dielectric-dependent PBE0, 6 runs (115 atoms): 497 to 1,709 s each on 16 vCPUs (Intel Xeon).", "melt and quench of the insulator on the channel with PET-MAD, 10 runs (288 atoms): 1,103 to 1,946 s each on 16 vCPUs (AMD EPYC).", "r²SCAN relaxation of the stack in the DFT code, 10 runs (384 atoms): 198 to 537 s each on 16 vCPUs (AMD EPYC, Intel Xeon)."]}